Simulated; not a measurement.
{"formula": "Ag2Te2S", "space_group": "C2/m", "property": "plasma frequency and Fermi velocity", "method": {"name": "r²SCAN+rVV10", "program": "The DFT code and BoltzTraP2 26.3.1", "known_error": "In our tests on 28 metals, its plasma frequencies missed the measured ones by 13% in the median and were mostly too high, most of all in the magnets Fe and FeSn, at 1.7 and 2.6 times the measured."}, "notes": ["BoltzTraP2 interpolated the bands from 221 irreducible k-points. The sums over the Fermi surface are at 300 K, without spin–orbit coupling. The plasma frequency is Drude's, unscreened. All electrons are taken to have one mean free path λ, which isn't calculated. Correlations that make electrons heavier are left out."], "structure": {"cell": {"a": 17.486, "b": 4.257, "c": 7.186, "beta": 90.81}, "sites": [["Ag", "4i", 0.0667, 0, 0.1145], ["Ag", "4i", 0.3352, 0, 0.3199], ["Te", "4i", 0.0525, 0, 0.6458], ["Te", "4i", 0.2753, 0, 0.6987], ["S", "4i", 0.3653, 0, 0.9591]], "relaxed_in": "r²SCAN+rVV10", "starting_structure": "a calculated one from the Alexandria database"}, "values": {"plasma_frequency_eV": 3.2, "rms_fermi_velocity_1e5_m_per_s": 5.28, "resistivity_times_mean_free_path_1e-16_ohm_m2": 26.5, "lowest_plasma_frequency_eV": 2.6, "highest_plasma_frequency_eV": 3.82, "resistivity_times_mean_free_path_along_best_axis_1e-16_ohm_m2": 20.5, "resistivity_times_mean_free_path_along_worst_axis_1e-16_ohm_m2": 37.4}, "ground_state": {"method": "r²SCAN+rVV10", "program": "dft", "energy_above_hull_meV_per_atom": 72, "magnetic_order": "none"}, "notes_on_the_results": {"notes": ["The plasma frequency is 3.82 eV along b, 3.05 at 25° from c and 2.60 at 25° from the normal to the bc plane, with a root mean square of 3.20.", "The resistivity times λ is 20.5 × 10⁻¹⁶ Ω m² along b, 26.5 at 17° from c and 37.4 at 17° from the normal to the bc plane, with a harmonic mean of 26.5."]}, "run_times": {"this_property": ["r²SCAN+rVV10 single point with band energies, 3 runs (10 atoms, 162 k-points): from 10 s (bands at 82 k-points) to 18 s (bands at 320 k-points) on 16 vCPUs (AMD EPYC), summing to 42 s.", "BoltzTraP2, band interpolation and Boltzmann transport, 2 runs (10 atoms, 6 bands): 3 s (82 irreducible k-points) and 3 s (221 irreducible k-points) on 4 vCPUs (AMD EPYC).", "Together these used 12 vCPU-minutes."]}}